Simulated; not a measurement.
{"material": "amorphous Ti₀.₆Si₀.₄O₂ on monolayer MoSe₂", "family": "amorphous insulators on monolayer channels", "design": {"channel": "MoSe2", "host": "Ti", "guest": "Si", "share": 0.4, "nitrogen": 0}, "what": "one cell of amorphous Ti₀.₆Si₀.₄O₂", "formula": "Ti21O70Si14", "method": "Quenched from the melt with the learned potential PET-MAD, which also gave the vibrations, and relaxed with its cell in r²SCAN (our DFT code). The gap with vibrations is from one snapshot, so its difference from the gap at rest is noisy. A gap is at Γ. It passes over one filled level for every 20 anions, and up to as many empty ones that are spread over fewer than ten atoms. The optical permittivity is from r²SCAN in VASP.", "check_against_measurements": {"summary": "This method failed its check, against 20 barriers for holes by photoemission on MoS₂ and WS₂ of one or more layers. A change of insulator was 1.31 eV off (root mean square), where 0.5 was allowed and predicting no change gives 1.28. The values were 1.0 eV off, and the worst, one each of TiO₂ and ZnO, 2.5 eV. Three changes of channel on silica were 0.95 eV off, against 0.57. Six conduction edges by internal photoemission were from 0.4 eV too low to 1.4 eV too high. These figures are from before hydrogen was tethered to the anions in the melt. The channel's gap, which the barrier for electrons subtracts, is unchecked, as are the density, the permittivity and the bonds.", "properties": {}}, "caveats": ["By our own rule, a cell is partly crystallised if its cations' strongest Bragg peak is over half a perfect crystal's. Glassy ones have 0.15 to 0.4 of it, and some lie between.", "The hybrid's gaps of these glasses can miss those of real films by about 2 eV either way. Silica's is 9.9 eV against a measured 8.9 (Afanas'ev and Stesmans, 2000)."], "quench_ps": 14.1, "partly_crystallised": false, "density_g_cm3": 2.758, "optical_permittivity_zz": 3.28, "gap_ev": {"r2scan": 3.515, "hse06": 4.74, "dielectric_dependent_pbe0": 6.063, "dielectric_dependent_pbe0_with_vibrations": 5.854}, "cations": {"Si": {"anions_around": 4.0, "median_bond_angstrom": 1.619}, "Ti": {"anions_around": 5.238, "median_bond_angstrom": 1.877}}, "largest_force_left_ev_angstrom": 0.049, "structure_from_learned_potential": {"lattice_angstrom": [[11.477, 0.0, 0.0], [0.0, 11.477, 0.0], [0.0, 0.0, 11.477]], "sites_fractional": [["O", 0.5189, 0.1211, 0.7808], ["Si", 0.1261, 0.178, 0.8295], ["Ti", 0.0734, 0.6518, 0.7422], ["O", 0.7675, 0.7134, 0.2879], ["Si", 0.5562, 0.1951, 0.6669], ["O", 0.6134, 0.0326, 0.1405], ["O", 0.4685, 0.883, 0.8702], ["Si", 0.8697, 0.1717, 0.3284], ["O", 0.8112, 0.4037, 0.8222], ["O", 0.411, 0.0657, 0.2207], ["Ti", 0.1691, 0.3508, 0.0658], ["O", 0.5785, 0.4916, 0.9316], ["O", 0.4692, 0.8098, 0.5129], ["Ti", 0.4114, 0.0264, 0.8422], ["O", 0.4383, 0.5037, 0.1524], ["O", 0.8313, 0.3443, 0.5983], ["O", 0.9025, 0.2391, 0.9758], ["O", 0.2181, 0.4775, 0.9662], ["O", 0.0399, 0.7373, 0.61], ["Ti", 0.2554, 0.6267, 0.9585], ["O", 0.0042, 0.1551, 0.3629], ["O", 0.3729, 0.9773, 0.6739], ["Ti", 0.1702, 0.6568, 0.2104], ["O", 0.8044, 0.0403, 0.949], ["O", 0.5302, 0.6403, 0.3459], ["O", 0.4162, 0.3454, 0.3522], ["O", 0.018, 0.0889, 0.8535], ["Ti", 0.6739, 0.5851, 0.3172], ["O", 0.5413, 0.2855, 0.0883], ["O", 0.6242, 0.4274, 0.2721], ["O", 0.1828, 0.8071, 0.2545], ["Ti", 0.4566, 0.6858, 0.1903], ["Ti", 0.8576, 0.3864, 0.9731], ["Ti", 0.8734, 0.4093, 0.4613], ["O", 0.0998, 0.6697, 0.0497], ["O", 0.7798, 0.8661, 0.1219], ["O", 0.3133, 0.3024, 0.1306], ["O", 0.1525, 0.9234, 0.6433], ["Ti", 0.6867, 0.7515, 0.0618], ["O", 0.6425, 0.295, 0.7088], ["Ti", 0.9001, 0.747, 0.2139], ["O", 0.8398, 0.1221, 0.2], ["O", 0.9633, 0.6419, 0.8591], ["O", 0.5469, 0.8134, 0.1239], ["O", 0.0956, 0.2641, 0.7229], ["O", 0.3127, 0.6886, 0.105], ["Ti", 0.763, 0.0244, 0.1032], ["Si", 0.5582, 0.3538, 0.3732], ["O", 0.1145, 0.5079, 0.6948], ["O", 0.8651, 0.6712, 0.065], ["Ti", 0.3293, 0.1969, 0.475], ["Si", 0.887, 0.1321, 0.8835], ["O", 0.182, 0.4741, 0.1916], ["O", 0.8402, 0.3085, 0.3445], ["Ti", 0.4243, 0.1828, 0.1087], ["Ti", 0.5908, 0.4399, 0.0829], ["O", 0.5681, 0.4198, 0.4972], ["Si", 0.503, 0.5607, 0.8328], ["O", 0.2349, 0.0844, 0.7931], ["O", 0.0895, 0.2516, 0.1697], ["Ti", 0.5023, 0.9445, 0.5638], ["Ti", 0.1272, 0.378, 0.6112], ["O", 0.5597, 0.673, 0.7647], ["O", 0.3912, 0.5789, 0.5357], ["O", 0.7469, 0.4123, 0.0766], ["Ti", 0.5079, 0.9464, 0.2431], ["Si", 0.1243, 0.8273, 0.5423], ["O", 0.7825, 0.5325, 0.425], ["O", 0.447, 0.2526, 0.6], ["Si", 0.2405, 0.0285, 0.6584], ["O", 0.6245, 0.6128, 0.138], ["O", 0.1917, 0.7013, 0.826], ["Ti", 0.3295, 0.4433, 0.2454], ["Si", 0.6515, 0.1023, 0.4337], ["O", 0.3899, 0.1013, 0.9796], ["Si", 0.9789, 0.6164, 0.9966], ["Si", 0.7817, 0.3078, 0.7231], ["Si", 0.0961, 0.9113, 0.2938], ["O", 0.7902, 0.0984, 0.4211], ["O", 0.6703, 0.7927, 0.9116], ["O", 0.4172, 0.8157, 0.2887], ["O", 0.6014, 0.2188, 0.3744], ["Si", 0.1189, 0.1689, 0.2801], ["O", 0.3067, 0.603, 0.311], ["O", 0.016, 0.6516, 0.2627], ["Ti", 0.4301, 0.4349, 0.5861], ["O", 0.4012, 0.6226, 0.9048], ["O", 0.2169, 0.1333, 0.5707], ["O", 0.4603, 0.4674, 0.7358], ["O", 0.0734, 0.9004, 0.4335], ["Si", 0.5747, 0.8088, 0.8046], ["O", 0.227, 0.2212, 0.3531], ["O", 0.5959, 0.888, 0.6891], ["O", 0.2762, 0.3706, 0.5556], ["O", 0.1642, 0.2488, 0.9425], ["O", 0.0304, 0.4093, 0.4892], ["O", 0.2402, 0.7602, 0.4972], ["O", 0.4064, 0.0646, 0.4707], ["Ti", 0.3737, 0.6993, 0.4392], ["O", 0.8285, 0.1807, 0.7647], ["O", 0.6173, 0.1004, 0.5744], ["O", 0.5931, 0.9802, 0.3881], ["O", 0.9704, 0.8884, 0.2342], ["O", 0.984, 0.4744, 0.0168], ["O", 0.1496, 0.0332, 0.2485]]}, "structure_after_r2scan": {"lattice_angstrom": [[11.749, 0.291, -0.203], [0.291, 11.241, 0.229], [-0.203, 0.229, 11.497]], "sites_fractional": [["O", 0.5182, 0.1059, 0.7784], ["Si", 0.1293, 0.1645, 0.8447], ["Ti", 0.0769, 0.651, 0.7265], ["O", 0.7661, 0.6908, 0.2393], ["Si", 0.5617, 0.1825, 0.6681], ["O", 0.5865, 0.0535, 0.133], ["O", 0.4647, 0.8707, 0.8788], ["Si", 0.8617, 0.1703, 0.339], ["O", 0.7916, 0.4061, 0.8345], ["O", 0.4026, 0.0685, 0.2296], ["Ti", 0.1849, 0.344, 0.0643], ["O", 0.5768, 0.4726, 0.9317], ["O", 0.4741, 0.8054, 0.5149], ["Ti", 0.4104, 0.0197, 0.8447], ["O", 0.439, 0.5017, 0.1479], ["O", 0.8258, 0.3591, 0.6151], ["O", 0.9136, 0.2495, 0.9872], ["O", 0.2127, 0.4728, 0.9569], ["O", 0.0495, 0.7376, 0.5885], ["Ti", 0.2542, 0.6223, 0.9455], ["O", 0.9984, 0.1577, 0.3522], ["O", 0.3683, 0.9655, 0.6788], ["Ti", 0.1759, 0.6616, 0.1926], ["O", 0.8076, 0.0544, 0.968], ["O", 0.5373, 0.6445, 0.3415], ["O", 0.4181, 0.3439, 0.363], ["O", 0.0248, 0.0821, 0.8812], ["Ti", 0.6738, 0.5787, 0.3118], ["O", 0.5474, 0.2851, 0.0933], ["O", 0.6201, 0.4236, 0.2791], ["O", 0.1808, 0.8128, 0.2386], ["Ti", 0.4477, 0.6831, 0.1849], ["Ti", 0.8541, 0.399, 0.982], ["Ti", 0.8708, 0.4103, 0.4758], ["O", 0.1074, 0.6758, 0.0305], ["O", 0.7574, 0.8859, 0.1425], ["O", 0.3251, 0.2989, 0.1352], ["O", 0.1498, 0.9293, 0.6288], ["Ti", 0.6742, 0.7594, 0.0856], ["O", 0.6471, 0.2773, 0.7126], ["Ti", 0.9047, 0.7538, 0.1976], ["O", 0.8133, 0.1352, 0.2116], ["O", 0.9692, 0.6616, 0.8381], ["O", 0.5367, 0.8244, 0.1321], ["O", 0.0962, 0.2546, 0.7351], ["O", 0.3132, 0.6941, 0.0891], ["Ti", 0.7418, 0.0426, 0.1101], ["Si", 0.5592, 0.3487, 0.3816], ["O", 0.1148, 0.4983, 0.6922], ["O", 0.8842, 0.7141, 0.0437], ["Ti", 0.3277, 0.2005, 0.4771], ["Si", 0.8971, 0.1373, 0.9042], ["O", 0.1941, 0.4811, 0.1829], ["O", 0.8286, 0.307, 0.3688], ["Ti", 0.4468, 0.1674, 0.1072], ["Ti", 0.5932, 0.4363, 0.0865], ["O", 0.5715, 0.414, 0.5028], ["Si", 0.5021, 0.5493, 0.8318], ["O", 0.2318, 0.0655, 0.8006], ["O", 0.0901, 0.271, 0.1691], ["Ti", 0.4971, 0.9393, 0.5747], ["Ti", 0.1325, 0.3642, 0.6164], ["O", 0.5628, 0.6643, 0.7775], ["O", 0.3905, 0.5753, 0.5201], ["O", 0.7503, 0.4215, 0.0899], ["Ti", 0.5011, 0.9453, 0.2526], ["Si", 0.1283, 0.8339, 0.5279], ["O", 0.7826, 0.5425, 0.4267], ["O", 0.4537, 0.2467, 0.5969], ["Si", 0.2388, 0.0248, 0.6619], ["O", 0.603, 0.6147, 0.1294], ["O", 0.1948, 0.6985, 0.8073], ["Ti", 0.3376, 0.4402, 0.2398], ["Si", 0.658, 0.0887, 0.44], ["O", 0.3966, 0.1004, 0.977], ["Si", 0.983, 0.6381, 0.9776], ["Si", 0.7783, 0.3089, 0.7354], ["Si", 0.0919, 0.9174, 0.2764], ["O", 0.7951, 0.0854, 0.432], ["O", 0.6674, 0.7876, 0.9286], ["O", 0.4089, 0.8209, 0.2888], ["O", 0.6045, 0.2108, 0.3788], ["Si", 0.1129, 0.1764, 0.2776], ["O", 0.3188, 0.6119, 0.2958], ["O", 0.0236, 0.6564, 0.2435], ["Ti", 0.431, 0.4302, 0.5816], ["O", 0.3963, 0.6066, 0.8968], ["O", 0.2242, 0.1441, 0.5816], ["O", 0.4636, 0.4626, 0.7301], ["O", 0.0708, 0.9058, 0.4155], ["Si", 0.5747, 0.7997, 0.8183], ["O", 0.2188, 0.2188, 0.3578], ["O", 0.5923, 0.8809, 0.7018], ["O", 0.2772, 0.3687, 0.5568], ["O", 0.1794, 0.2322, 0.9526], ["O", 0.0259, 0.3943, 0.4985], ["O", 0.2471, 0.7725, 0.4873], ["O", 0.4065, 0.0607, 0.4775], ["Ti", 0.3776, 0.7097, 0.4305], ["O", 0.8442, 0.1842, 0.7779], ["O", 0.6206, 0.0846, 0.5783], ["O", 0.5994, 0.9732, 0.3867], ["O", 0.968, 0.8984, 0.2152], ["O", 0.9713, 0.4964, 0.0062], ["O", 0.1426, 0.0422, 0.2356]]}, "run_times": ["r²SCAN and HSE06 on the channel in our DFT code, 2 runs (3 to 12 atoms): 10 to 58 s each on 16 vCPUs (AMD EPYC).", "melt, quench and vibrations of the glass with PET-MAD, 6 runs (105 atoms): 3,016 to 3,149 s each on 4 vCPUs (AMD EPYC).", "r²SCAN relaxation of the glass in our DFT code, 6 runs (105 atoms): 225 to 812 s each on 16 vCPUs (AMD EPYC, Intel Xeon).", "levels of the glass in our DFT code, once with HSE06 and twice with dielectric-dependent PBE0, 6 runs (105 atoms): 251 to 456 s each on 16 vCPUs (AMD EPYC, Intel Xeon).", "melt and quench of the film with PET-MAD, 16 runs (141 atoms): 1,020 to 3,281 s each on 4 vCPUs (AMD EPYC, Intel Xeon).", "relaxation of the sheet on the film with PET-MAD and D3, 16 runs (177 atoms): 425 to 999 s each on 4 vCPUs (AMD EPYC).", "r²SCAN+rVV10 relaxation of the stack in our DFT code, 16 runs (177 atoms): 89 to 363 s each on 16 vCPUs (AMD EPYC, Intel Xeon)."]}